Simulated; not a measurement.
{"formula": "LiBaPmSe3", "space_group": "P2_1/m", "property": "orbital make-up of the electronic states", "method": {"name": "r²SCAN+rVV10, with Löwdin's projections of the states", "program": "our DFT code", "known_error": "In our tests on 61 crystals, our DFT code and VASP agreed within 0.05 eV on a centre and 1 point on a share nine times in ten, but another choice of orbitals often changes a share by 10 to 60% of itself, and typically moves a centre by 0.1 eV, or by 0.3 for an early metal's d and 0.7 for a metal's p."}, "notes": ["Our DFT code projects the states on free atoms' orbitals, made orthogonal by Löwdin's method, and our own script averages over energy, so counts and shares are approximate.", "A shell's centre is the mean energy of the middle 80% of its filled states, over all its element's atoms, and its marks are the means around their 10% and 90% points. Its count includes its share of the bonds, so a formally empty shell has one too.", "Energies are from the valence-band top, and states are counted down to −17 eV. A shell may have gaps between its marks, so its centre is a mean and needn't be a level. Weight in a distant band can pull a mark far out, and the centre too.", "The shares of the highest filled and the lowest empty state are means over any states that are degenerate with them. Those within 0.3 eV can differ, since a flatter band nearby can outweigh that state.", "The rest of the states lies in shells that aren't named, such as most elements' outer s, or in no orbital, as between the atoms. Most metals' empty p shells aren't projected on, so their neighbours' counts and shares take in part of that weight.", "The empty d shell of Ba is projected on for the shares, and not for the counts.", "The d shells of Ba and Pm are wide enough to take in part of the neighbours' states, so their weight in the filled states can be too high.", "These states are calculated without spin–orbit coupling, which would split Ba 5p and Se 4p.", "The remaining notes are on the crystal's structure and ground state.", "Pm is calculated as trivalent, with its 4f electrons held in the core, so their moment and levels are left out. Its PAW file is pslibrary's, regenerated with an added f projector that was set by agreement with VASP.", "The gap in r²SCAN+rVV10 is typically 20 to 30% too narrow, by our tests."], "values": {"filled_shells": {"Ba 5p": {"electrons_per_atom": 6.0, "centre_eV": -12.39, "lower_mark_eV": -12.9, "upper_mark_eV": -11.2}, "Pm 5d": {"electrons_per_atom": 1.8, "centre_eV": null, "lower_mark_eV": null, "upper_mark_eV": -1.1}, "Se 4p": {"electrons_per_atom": 5.1, "centre_eV": -1.5, "lower_mark_eV": -2.6, "upper_mark_eV": -0.5}}, "shares_within_0.3_eV_of_the_valence_band_top_percent": {"Se 4p": 94, "Ba 5d": 2, "Pm 5d": 2, "the rest": 2}, "shares_within_0.3_eV_of_the_conduction_band_bottom_percent": {"Pm 5d": 56, "Ba 5d": 32, "Se 4p": 7, "the rest": 5}, "shares_of_the_highest_filled_state_percent": {"Se 4p": 97, "Ba 5d": 1, "Pm 5d": 1, "the rest": 2}, "shares_of_the_lowest_empty_state_percent": {"Pm 5d": 54, "Ba 5d": 35, "Se 4p": 5, "the rest": 6}}, "structure": {"cell": {"a": 8.904, "b": 4.28, "c": 9.249, "beta": 103.77}, "sites": [["Li", "2e", 0.0854, 0.25, 0.0907], ["Ba", "2e", 0.1878, 0.25, 0.7396], ["Pm", "2e", 0.6697, 0.25, 0.6627], ["Se", "2e", 0.1127, 0.25, 0.3683], ["Se", "2e", 0.5572, 0.25, 0.333], ["Se", "2e", 0.7954, 0.25, 0.9819]], "relaxed_in": "r²SCAN+rVV10", "starting_structure": "a calculated one from the Alexandria database"}, "ground_state": {"method": "r²SCAN+rVV10", "program": "our DFT code", "energy_above_hull_meV_per_atom": 6, "magnetic_order_without_4f_moments": "none"}, "notes_on_the_results": {"notes": ["Part of Pm 5d lies far down, among the s bands, which pull its lower mark down to −10.0 eV, and can pull its centre too, which comes out at −2.56 eV, so neither is given as a value.", "The highest energy at which Ba 5p holds most of the states is −12.18 eV, and the next band begins 0.15 eV above that."]}, "run_times": {"this_property": ["Our DFT code, r²SCAN+rVV10 single point with density of states, 2 runs (12 atoms, 54 k-points, 637-point k-mesh for the density of states): 23 to 24 s each on 16 vCPUs (AMD EPYC).", "Of these, the runs added for the analysis of the shells (methods run: r²SCAN+rVV10) used 6.1 vCPU-minutes.", "Of these, the runs added for the analysis of the band edges (methods run: r²SCAN+rVV10) used 6.4 vCPU-minutes.", "A calculation may also rest on runs that weren't added for it."]}}